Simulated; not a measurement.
{"formula": "LaScZrIr2", "space_group": "I-4m2", "property": "plasma frequency and Fermi velocity", "method": {"name": "r²SCAN", "program": "The DFT code and BoltzTraP2 26.3.1", "known_error": "In our tests on 28 metals, its plasma frequencies missed the measured ones by 13% in the median and were mostly too high, most of all in the magnets Fe and FeSn, at 1.7 and 2.6 times the measured."}, "notes": ["BoltzTraP2 interpolated the bands from 444 irreducible k-points. The sums over the Fermi surface are at 300 K, without spin–orbit coupling. The plasma frequency is Drude's, unscreened. All electrons are taken to have one mean free path λ, which isn't calculated. Correlations that make electrons heavier are left out."], "values": {"plasma_frequency_eV": 2.51, "rms_fermi_velocity_1e5_m_per_s": 2.66, "resistivity_times_mean_free_path_1e-16_ohm_m2": 22.2, "lowest_plasma_frequency_eV": 2.27, "highest_plasma_frequency_eV": 2.62, "resistivity_times_mean_free_path_along_best_axis_1e-16_ohm_m2": 20.3, "resistivity_times_mean_free_path_along_worst_axis_1e-16_ohm_m2": 27.5}, "structure": {"cell": {"a": 4.419, "c": 11.492}, "sites": [["La", "2a", 0, 0, 0], ["Sc", "2c", 0, 0.5, 0.25], ["Zr", "2d", 0, 0.5, 0.75], ["Ir", "4e", 0, 0, 0.3858]], "relaxed_in": "r²SCAN", "starting_structure": "a calculated one from the Alexandria database"}, "ground_state": {"method": "r²SCAN", "program": "dft", "energy_above_hull_meV_per_atom": 49, "magnetic_order": "none"}, "notes_on_the_results": {"notes": ["The plasma frequency is 2.62 eV in the ab plane and 2.27 along c, with a root mean square of 2.51. On their own k-mesh, these sums have 0.76 states per eV and atom at the Fermi level.", "The resistivity times λ is 20.3 × 10⁻¹⁶ Ω m² in the ab plane and 27.5 along c, with a harmonic mean of 22.2."]}, "run_times": {"this_property": ["r²SCAN single point with band energies, 4 runs (5 atoms, 400 k-points): from 11 s (bands at 87 k-points) to 34 s (bands at 320 k-points) on 4 vCPUs (AMD EPYC), summing to 1.7 min.", "r²SCAN single point with band energies (5 atoms, 400 k-points, bands at 444 k-points): 14 s on 16 vCPUs (AMD EPYC).", "BoltzTraP2, band interpolation and Boltzmann transport, 3 runs (5 atoms, 5 bands): from 4 s (87 irreducible k-points) to 4 s (444 irreducible k-points) on 4 vCPUs (AMD EPYC), summing to 12 s.", "Together these used 11 vCPU-minutes."]}}